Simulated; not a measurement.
{"formula": "Mg2CoSn2", "space_group": "C2/c", "property": "magnetic ground state among collinear orders", "method": {"name": "r²SCAN", "program": "dft", "known_error": "On metals of V to Ni other than oxides and halides in our tests, it told rightly whether a magnet has a net moment or is an antiferromagnet in 82 of 96, made strong magnets' net moments 14% too large on average, and gave moments to 13 of 22 that have no magnetic order. Its competing phases and elements may have used any of our builds. Put on one zero, their energies agreed within 0.13 meV per atom in nine of ten, but about one magnetic run in fifty ended in another state."}, "notes": ["The moments are spins alone, and a site's is that within a sphere whose radius is about 0.4 of its atom's shortest bond.", "The values with spin–orbit coupling rest on a further run, with no atom moved and the spins started along c. All the others leave it out.", "r²SCAN puts the magnetic metals Cr, Fe and Co too low in energy beside many of their compounds, so one that has been made can seem unstable, most of all where that element is among its competing phases. r²SCAN puts grey tin, the reference for Sn, about 0.1 eV per atom too far below white tin, the metal (against the real difference in Mehl et al., arXiv:2010.07168). So a metal's formation energy can be about 0.1 eV too high for each Sn atom, as our fit to measured intermetallics also finds, with a wide scatter. That changes its energy above the hull only where elemental Sn is a competing phase.", "Plain r²SCAN's moments in the antiferromagnetic metals that we tested were about right where the measured ones are large, but 1 to 2 μB too high where those are about 2 μB or less. Plain r²SCAN also gives moments, small or large, to many metals that have no magnetic order."], "caution": "Some of these results are doubtful; see the notes after them.", "values": {"magnetic_order": "antiferromagnetic", "kind_of_order_is_decided_in_this_method": true, "net_moment_μB_per_formula_unit": 0.0, "site_moments_μB": {"Co": [1.01, -1.01]}, "with_spin_orbit": {"sizes_of_spin_moments_μB": {"Co": 1.0}}, "without_it_on_the_same_k_points": {"sizes_of_spin_moments_μB": {"Co": 1.01}}, "list_of_orders": [{"order": "spins opposed in all of the Co–Co pairs at 4.32 Å, none at 6.26 Å and all at 6.31 Å", "energy_meV_per_magnetic_atom": -12.5}, {"order": "the ground state's order (spins opposed in all of the Co–Co pairs at 4.32 Å, all at 6.26 Å and none at 6.31 Å)", "energy_meV_per_magnetic_atom": -10.4}, {"order": "spins opposed in none of the Co–Co pairs at 4.32 Å, all at 6.26 Å and all at 6.31 Å (0.7 μB on Co)", "energy_meV_per_magnetic_atom": -1.4}, {"order": "spins opposed in half of the Co–Co pairs at 4.32 Å, none at 6.26 Å and half at 6.31 Å (0.7 μB on Co)", "energy_meV_per_magnetic_atom": 0.0}, {"order": "parallel spins (0.5 μB on Co)", "energy_meV_per_magnetic_atom": 0}]}, "structure": {"cell": {"a": 6.078, "b": 6.139, "c": 11.818, "beta": 99.2}, "sites": [["Mg", "8f", 0.2119, 0.0661, 0.1026], ["Co", "4e", 0, 0.3189, 0.25], ["Sn", "8f", 0.2311, 0.4448, 0.6409]], "relaxed_in": "r²SCAN", "starting_structure": "a calculated one from the Alexandria database"}, "ground_state": {"method": "r²SCAN", "program": "dft", "energy_above_hull_meV_per_atom": 149}, "notes_on_the_results": {"notes": ["By their coarse meshes of k-points, the list's energies can be several meV off.", "The crystal's relaxation began in space group I4_1/amd with 10 atoms in the primitive cell, and didn't keep that symmetry.", "Spins are opposed in all of the Co–Co pairs at 4.32 Å and in none at 6.08 Å. The spins form alternating (100) layers, 3.0 Å apart. In the usual tetragonal axes of the undistorted crystal, they are (112) layers.", "No state is clearly lower than this one, of those found from 21 collinear starts. The list's distances and energies, per Co, are from rougher runs with fewer k-points, on one structure close to the final one. With the two compared states relaxed and with the full k-points, this state lies 11.4 meV per Co below parallel spins. With the full k-points, and relaxed, the order that promised the most (at −12.5 in the rougher runs) lies 2.1 meV per Co below this state. The list leaves out further states, from +2.7 up.", "Parallel spins gain 57 meV per Co by a distortion that changes the crystal's symmetry, to which an opposed order led, and the comparison allows for that."]}}